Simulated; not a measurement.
{"formula": "MgTiV(PO4)3", "space_group": "Cc", "property": "band gap", "method": {"name": "HSE06, without phonons or spin–orbit coupling", "program": "dft", "known_error": "In our tests on seven magnetic oxides of Ti or V, HSE06's gap was 0.9 to 2.2 eV wider than the measured one."}, "notes": ["The least direct gap is taken within one spin.", "Excitations within a partly filled d shell can absorb light far below this gap.", "Coordinates of k are in the reciprocal axes of the conventional cell.", "The remaining notes are on the crystal's structure and ground state.", "The crystal's structure is within 0.1 Å of space group R3c.", "r²SCAN+U can choose the wrong magnetic order, or give one to a crystal that really has none.", "With a U, an order of the d orbitals can distort a crystal far more than it really does."], "caution": "The crystal's structure or ground state is in some doubt; see the notes after the results.", "values": {"band_gap_eV": 2.61, "gap_type": "between opposite spins", "valence_top_at": "zone-boundary point k = (1, 0, 0)", "conduction_bottom_at": "Γ", "least_direct_gap_eV": 2.62, "least_direct_gap_at": "zone-boundary point k = (1, 0, 0)", "sizes_of_the_largest_moments_within_atomic_spheres_μB": {"V": 1.5}}, "structure": {"cell": {"a": 14.526, "b": 8.54, "c": 8.464, "beta": 124.4}, "sites": [["Mg", "4a", 0, 0.2494, 0], ["Ti", "4a", 0.1461, 0.25, 0.8552], ["V", "4a", 0.3608, 0.2481, 0.6413], ["P", "4a", 0.1064, 0.3987, 0.456], ["P", "4a", 0.2522, 0.0446, 0.2459], ["P", "4a", 0.4005, 0.3962, 0.0448], ["O", "4a", 0.0186, 0.3261, 0.26], ["O", "4a", 0.086, 0.4223, 0.9439], ["O", "4a", 0.0961, 0.3426, 0.6192], ["O", "4a", 0.1577, 0.1491, 0.0873], ["O", "4a", 0.1939, 0.0609, 0.813], ["O", "4a", 0.2186, 0.3558, 0.4987], ["O", "4a", 0.2852, 0.3482, 0.0002], ["O", "4a", 0.3057, 0.0547, 0.6715], ["O", "4a", 0.3441, 0.1484, 0.4048], ["O", "4a", 0.4131, 0.3376, 0.8914], ["O", "4a", 0.4185, 0.4253, 0.5595], ["O", "4a", 0.486, 0.3227, 0.2439]], "relaxed_in": "r²SCAN+U (U = 1.4 eV on Ti and 1 eV on V)", "starting_structure": "a calculated one from the Materials Project"}, "ground_state": {"method": "r²SCAN+U", "program": "dft", "energy_above_hull_meV_per_atom": 9, "band_gap_eV": 1.35, "magnetic_order": "ferromagnetic", "kind_of_order_is_decided_in_this_method": false}, "notes_on_the_results": {"notes": ["The valence top is in the majority spin, and the conduction bottom in the other.", "The remaining notes are on the crystal's structure and ground state.", "The crystal's relaxation began in space group R3c with 36 atoms in the primitive cell, and didn't keep that symmetry.", "The magnetic order is undecided, since the lowest states are too close to rank with confidence.", "The gap depends on the order: in r²SCAN+U and on the same k-points, another state, with opposed spins and no net moment, has a gap that is 0.09 eV wider."]}, "run_times": {"this_property": ["HSE06 single point with band energies (36 atoms, 16 k-points, bands at 4 k-points, spin-polarised): 2.3 min on 16 vCPUs (AMD EPYC)."]}}